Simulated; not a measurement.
{"formula": "Cs2Gd2SeS3", "space_group": "P3m1", "property": "effective masses", "method": {"name": "r²SCAN+rVV10 without spin–orbit coupling or phonons, as the bare bands' conductivity masses, averaged over each edge's carriers at 300 K", "program": "The DFT code and BoltzTraP2 26.3.1", "known_error": "We have no test on magnets, whose masses depend strongly on the functional."}, "notes": ["A carrier's mass is the harmonic mean over directions.", "The distance to the next band is the least at one k-point, among the states within 0.1 eV of the edge.", "The masses are averaged over magnetic domains.", "Spin–orbit coupling on its heavy atoms can change the masses markedly.", "The moments are held in their order, which a real crystal may have lost at 300 K. Another order, even of nearly the same energy, can halve or double a heavy mass.", "Values are capped at 50 mₑ. A heavier mass is only rough, and the interpolation's noise can make it far too light.", "The remaining notes are on the crystal's structure and ground state.", "The gap in r²SCAN+rVV10 is typically 20 to 30% too narrow, by our tests.", "r²SCAN+rVV10 can choose the wrong magnetic order, or give one to a crystal that really has none."], "values": {"electron_mass_mₑ": 0.57, "electron_masses_by_direction_mₑ": {"in the ab plane": 0.55, "along c": 0.61}, "electron_density_of_states_mass_mₑ": 1.0, "effective_density_of_conduction_states_at_300_K_per_cm3": 2.5e+19, "distance_to_the_next_conduction_band_of_its_spin_eV": 0.0, "hole_mass_mₑ": 1.1, "hole_masses_by_direction_mₑ": {"in the ab plane": 0.75, "along c": "over 50"}, "hole_density_of_states_mass_mₑ": 2.3, "effective_density_of_valence_states_at_300_K_per_cm3": 8.7e+19, "distance_to_the_next_valence_band_of_its_spin_eV": 0.0}, "structure": {"cell": {"a": 4.14, "c": 16.174}, "sites": [["Cs", "1a", 0, 0, 0], ["Cs", "1b", "1/3", "2/3", 0.4927], ["Gd", "1c", "2/3", "1/3", 0.2462], ["Gd", "1c", "2/3", "1/3", 0.7539], ["Se", "1a", 0, 0, 0.6534], ["S", "1a", 0, 0, 0.3366], ["S", "1b", "1/3", "2/3", 0.1554], ["S", "1b", "1/3", "2/3", 0.8437]], "relaxed_in": "r²SCAN+rVV10", "starting_structure": "a calculated one from the Open Quantum Materials Database"}, "ground_state": {"method": "r²SCAN+rVV10", "program": "dft", "energy_above_hull_meV_per_atom": 3, "magnetic_order": "antiferromagnetic"}, "notes_on_the_results": {"notes": ["Holes: 0.75 mₑ in the ab plane and 5600 along c, with a harmonic mean of 1.12. Their density-of-states mass, with all bands and valleys, is 2.29 mₑ. At the edge's own wavevector, the next band of its spin lies 0.01 eV lower. Among the states within 0.1 eV of the edge, that vertical distance falls to zero.", "The magnetic cell is twice as large as the crystal's primitive cell. That folds the bands, so the next band can be the same one, brought from another wavevector."]}, "run_times": {"this_property": ["r²SCAN+rVV10 single point with band energies, 7 runs (16 atoms, 144 k-points, spin-polarised): from 30 s (bands at 1 k-point) to 2.8 min (bands at 320 k-points) on 16 vCPUs, summing to 10 min.", "BoltzTraP2, band interpolation and Boltzmann transport (16 atoms, 18 bands, 705 irreducible k-points): 22 s on 4 vCPUs (AMD EPYC).", "Together these used 2.8 vCPU-hours."]}}